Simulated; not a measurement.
{"formula": "SrMoSbO6", "space_group": "P-31c", "property": "magnetic ground state among collinear orders", "method": {"name": "r²SCAN+U (U = 2.7 eV on Mo)", "program": "dft", "known_error": "On oxides and halides with a U in our tests, it told rightly whether a magnet has a net moment or is an antiferromagnet in 158 of 184, missed measured ordered moments by 0.3 μB on average, and gave an order to 10 of 11 that really have none. Its competing phases and elements may have used one too. Put on one zero, their energies agreed within 0.13 meV per atom in nine of ten, but about one magnetic run in fifty ended in another state."}, "notes": ["The moments are spins alone, and a site's is that within a sphere whose radius is about 0.4 of its atom's shortest bond. That holds only a third to three quarters of a 4d or 5d ion's spin.", "The values with spin–orbit coupling rest on a further run, with no atom moved and the spins started along c. All the others leave it out.", "The gap in r²SCAN+U may be too narrow, but a U on Mo or W can also open a gap in a crystal that is really a metal.", "The nearest spins form triangles, whose three spins can't all be opposed. So a non-collinear order, which this search leaves out, may be lower.", "A U can give moments to a compound with one d electron that really has none, as it does the metal SrVO₃, and VO₂, whose ions really pair."], "caution": "Some of these results are doubtful; see the notes after them.", "structure": {"cell": {"a": 5.324, "c": 10.585}, "sites": [["Sr", "2b", 0, 0, 0], ["Mo", "2c", "1/3", "2/3", 0.25], ["Sb", "2d", "2/3", "1/3", 0.25], ["O", "12i", 0.0013, 0.3878, 0.1464]], "relaxed_in": "r²SCAN+U (U = 2.7 eV on Mo)", "starting_structure": "a calculated one from the Alexandria database"}, "values": {"magnetic_order": "antiferromagnetic", "kind_of_order_is_decided_in_this_method": true, "net_moment_μB_per_formula_unit": 0.0, "site_moments_μB": {"Mo": [0.56, -0.56]}, "with_spin_orbit": {"sizes_of_spin_moments_μB": {"Mo": 0.56}}, "without_it_on_the_same_k_points": {"sizes_of_spin_moments_μB": {"Mo": 0.56}}, "list_of_orders": [{"order": "the ground state's order (spins opposed in 2/3 of the Mo–Mo pairs at 5.32 Å and 1/3 at 6.12 Å)", "energy_meV_per_magnetic_atom": -8.3}, {"order": "spins opposed in 2/3 of the Mo–Mo pairs at 5.32 Å and half at 6.12 Å", "energy_meV_per_magnetic_atom": -8.2}, {"order": "spins opposed in 2/3 of the Mo–Mo pairs at 5.32 Å and 2/3 at 6.12 Å", "energy_meV_per_magnetic_atom": -8.2}, {"order": "parallel spins", "energy_meV_per_magnetic_atom": 0}]}, "ground_state": {"method": "r²SCAN+U", "program": "dft", "energy_above_hull_meV_per_atom": 89}, "notes_on_the_results": {"notes": ["By their coarse meshes of k-points, the list's energies can be several meV off.", "Spins are opposed in 2/3 of the Mo–Mo pairs at 5.32 Å and in 1/3 at 6.12 Å. The spins form (100) layers 1.5 to 3.1 Å apart, two up and two down.", "This is the lowest state found from seven collinear starts. The list's distances and energies, per Mo, are from rougher runs with fewer k-points, on the structure relaxed from parallel spins. With the full k-points, and relaxed only where that promised a gain, this state lies 8.3 meV per Mo below parallel spins. Relaxing this order promised next to no gain, so its structure is the one to which the parallel start relaxed. The list leaves out further states, from +0.2 up.", "The electrons with a U may settle in several states, and this is the lowest that a search found in this cell."]}}